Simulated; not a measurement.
{"formula": "C21H30CuF6Sb", "space_group": "R3", "property": "orbital make-up of the electronic states", "method": {"name": "r²SCAN+rVV10, with Löwdin's projections of the states", "program": "our DFT code", "known_error": "In our tests on 61 crystals, our DFT code and VASP agreed within 0.05 eV on a centre and 1 point on a share nine times in ten, but another choice of orbitals often changes a share by 10 to 60% of itself, and typically moves a centre by 0.1 eV, or by 0.3 for an early metal's d and 0.7 for a metal's p."}, "notes": ["Our DFT code projects the states on free atoms' orbitals, made orthogonal by Löwdin's method, and our own script averages over energy, so counts and shares are approximate.", "A shell's centre is the mean energy of the middle 80% of its filled states, over all its element's atoms, and its marks are the means around their 10% and 90% points. Its count includes its share of the bonds, so a formally empty shell has one too.", "What a shell has below the lowest energy that is counted, as in the 2s bands of N, O and F, is left out, so its count can be short.", "Energies are from the valence-band top, and states are counted down to −12 eV, or −17 for Sb 5s. A shell may have gaps between its marks, so its centre is a mean and needn't be a level. Weight in a distant band can pull a mark far out, and the centre too.", "The shares of the highest filled and the lowest empty state are means over any states that are degenerate with them. Those within 0.3 eV can differ, since a flatter band nearby can outweigh that state.", "The rest of the states lies in shells that aren't named, such as most elements' outer s, or in no orbital, as between the atoms. Most metals' empty p shells aren't projected on, so their neighbours' counts and shares take in part of that weight.", "These states are calculated without spin–orbit coupling, which would split Sb 5p.", "The remaining notes are on the crystal's structure and ground state.", "r²SCAN+rVV10 puts Cu's and Ag's filled d levels too high, so such a compound's gap is typically 0.6 to 1.1 eV too narrow, and can close."], "structure": {"cell": {"a": 11.141, "c": 13.786}, "sites": [["Cu", "3a", 0, 0, -0.0012], ["C", "9b", 0.0014, 0.809, 0.0032], ["C", "9b", 0.0095, 0.7581, 0.1034], ["C", "9b", 0.0346, 0.4405, 0.7317], ["C", "9b", 0.0872, 0.6767, 0.085], ["C", "9b", 0.086, 0.2195, 0.9807], ["C", "9b", 0.0975, 0.5408, 0.8176], ["C", "9b", 0.2076, 0.4435, 0.0595], ["Sb", "3a", 0, 0, 0.7057], ["H", "9b", 0.0306, 0.341, 0.7359], ["H", "9b", 0.0526, 0.2245, 0.9077], ["H", "9b", 0.0444, 0.797, 0.4844], ["H", "9b", 0.031, 0.1283, 0.1657], ["H", "9b", 0.036, 0.5009, 0.8837], ["H", "9b", 0.0378, 0.5997, 0.0279], ["H", "9b", 0.1208, 0.7542, 0.8095], ["H", "9b", 0.1543, 0.0231, 0.4466], ["H", "9b", 0.1527, 0.7424, 0.6172], ["H", "9b", 0.1751, 0.0629, 0.3216], ["F", "9b", 0.0905, 0.9295, 0.6276], ["F", "9b", 0.1583, 0.0858, 0.7871]], "relaxed_in": "r²SCAN+rVV10", "starting_structure": "a measured one from the Crystallography Open Database"}, "values": {"filled_shells": {"Cu 3d": {"electrons_per_atom": 9.6, "centre_eV": -1.03, "lower_mark_eV": -2.5, "upper_mark_eV": -0.4}, "C 2p": {"electrons_per_atom": 2.9, "centre_eV": -3.68, "lower_mark_eV": -7.7, "upper_mark_eV": -1.2}, "Sb 5s": {"electrons_per_atom": 0.6, "centre_eV": -9.35, "lower_mark_eV": -9.4, "upper_mark_eV": -9.3}, "Sb 5p": {"electrons_per_atom": 0.8, "centre_eV": -6.21, "lower_mark_eV": -6.3, "upper_mark_eV": -5.1}, "H 1s": {"electrons_per_atom": 0.7, "centre_eV": -4.56, "lower_mark_eV": -8.4, "upper_mark_eV": -1.7}, "F 2p": {"electrons_per_atom": 5.6, "centre_eV": -4.12, "lower_mark_eV": -6.5, "upper_mark_eV": -3.1}}, "shares_within_0.3_eV_of_the_valence_band_top_percent": {"C 2p": 77, "Cu 3d": 15, "H 1s": 5, "the rest": 4}, "shares_within_0.3_eV_of_the_conduction_band_bottom_percent": {"Sb 5s": 50, "F 2p": 34, "H 1s": 4, "C 2p": 3, "the rest": 9}, "shares_of_the_highest_filled_state_percent": {"C 2p": 79, "Cu 3d": 13, "H 1s": 5, "the rest": 4}, "shares_of_the_lowest_empty_state_percent": {"Sb 5s": 48, "F 2p": 32, "H 1s": 7, "C 2p": 2, "the rest": 11}}, "ground_state": {"method": "r²SCAN+rVV10", "program": "our DFT code", "energy_above_hull_meV_per_atom": 118, "magnetic_order": "none"}, "notes_on_the_results": {"notes": ["The remaining notes are on the crystal's structure and ground state.", "Its volume ends 5% smaller than in the measured structure from which it began. The calculation leaves out thermal and zero-point expansion."]}, "run_times": {"this_property": ["Our DFT code, r²SCAN+rVV10 single point with density of states (59 atoms, 4×4×4 k-mesh, 7×7×7 k-mesh for the density of states): 2.2 min on 16 vCPUs (Intel Xeon)."]}}